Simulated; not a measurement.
{"fragment": "CH3F", "formula": "CH3F", "face": "RuAl(100)", "about": "Part of a network of reactions for the thermal atomic layer deposition of RuAl on itself. The slab was cut from the crystal at rev-vdW-DF2's lattice (a = 2.993 Å), and is 8.8 Å thick, with its lowest 57% of atoms held and Al outermost. In rev-vdW-DF2 it had the lowest surface energy of 8 endings of 5 low-index faces that aren't polar, each in its smallest cell, at chemical potentials midway between those of the film's equilibria with its two neighbouring solids. In rev-vdW-DF2's tests of this slab with Cl, CO and an adatom, a finer k-mesh than the energies' moved an energy of adsorption by up to 0.02 eV (0.9%), a wider cell (where the site was the same) by 0.02 eV (0.9%), and more held layers by 0.02 eV (1.2%), where the percentages are of those energies' mean size.", "method": "Plane-wave PAW DFT. rev-vdW-DF2 made the structures and vibrations, from starts that learned potentials proposed, and r²SCAN+rVV10, optB88-vdW and RPBE are single points on those structures. optB88-vdW is close kin to rev-vdW-DF2, so their agreement shows little, and RPBE has no dispersion, so it binds large fragments too weakly. A star marks what is adsorbed. Each fragment is alone in its cell on a clean face, where a film that grows is crowded and rough. Energies are electronic, with no zero-point energy unless they say so. The slab is Al48Ru36, with its lowest 48 atoms held, in a cell of 1.07 nm² by 27.5 Å, with a dipole correction. Its k-mesh is 2×2 shifted for structures and 3×3 for energies, which are extrapolated from a Gaussian smearing of 0.2 eV. Each energy had a search for lower electronic states. rev-vdW-DF2's also tested for a magnet, and the other methods have spin only where it found one. Free molecules and solids were relaxed in rev-vdW-DF2 too, in cells and meshes of their own, and each method has one cutoff for them and the slab. Atoms count as bonded within 1.22 times the sum of their covalent radii plus 0.1 Å, and hollows of different stacking aren't told apart. Wavenumbers are with the slab held still, so by the reduced mass the stretch of a bond to one of its atoms is too low, by up to about half where that atom is much the lighter.", "search": "The learned potential PET-MAD relaxed 40 starts, which were made by docking it at random sites. It then tried 16 changes to the lowest. Another learned potential relaxed 96 more starts. DFT relaxed 5 of the proposed structures.", "known_errors": ["Against 9 binding energies of H, O and small molecules on Ru, Rh and Ir, derived from measurements, the mean absolute error was 0.33 eV (29% of the mean size) in rev-vdW-DF2, 0.49 (43%) in r²SCAN+rVV10, 0.33 (29%) in optB88-vdW and 0.29 (25%) in RPBE. In rev-vdW-DF2, all of them were too strong. RPBE's error is mostly that of NH₃ and two alkanes, which it binds too weakly or not at all. In rev-vdW-DF2, 7 differences between them of over 0.2 eV (0.61 on average) were 25% off, and 100% had the right sign. So rev-vdW-DF2 missed our pass mark (0.2 eV and 25%, with differences under 50% off and 85% right in sign). Trends between faces are barely tested. No measured case had a halogen, a precursor or a large ligand, or was on Mo or a compound.", "A random 75 early fragments were searched again, about three times as hard and from another seed. In rev-vdW-DF2 that found a state over 0.1 eV lower (3% of a mean formation energy) in 6 of them, by at most 0.8 eV. The larger ones among them had had about 50 to 65 starts on PET-MAD, where later ones have 112."], "adsorption_energy_eV": {"reaction": "CH3F(g) → CH3F*", "rev-vdW-DF2": -0.3, "r²SCAN+rVV10": -0.37, "optB88-vdW": -0.34, "RPBE": 0.04, "range": "0.41 eV, 156% of their mean size (0.07 eV without RPBE)", "signs": "differ, but only by RPBE's"}, "formation_energy_eV": {"reaction": "CH4(g) + HF(g) → CH3F* + H2(g)", "rev-vdW-DF2": 0.81, "r²SCAN+rVV10": 0.83, "optB88-vdW": 0.73, "RPBE": 1.25, "range": "0.52 eV, 57% of their mean size (0.10 eV without RPBE)", "signs": "agree"}, "desorption": {"about": "Whole, by detailed balance with an ideal gas, assuming that every collision sticks with no barrier, on 15 sites a nm². It may react sooner. The adsorbate's atoms vibrate harmonically on a rigid slab, with imaginary modes and those under 50 cm⁻¹ raised to that, which understates the entropy of what is loosely bound.", "°C": [200, 300, 400], "rev-vdW-DF2_zero_point_change_on_adsorbing_eV": 0.03, "free_energy_of_adsorption_at_10_Pa_eV": {"rev-vdW-DF2": [0.74, 0.94, 1.14], "r²SCAN+rVV10": [0.67, 0.87, 1.07], "optB88-vdW": [0.7, 0.9, 1.1]}, "log10_rate_constant_per_s": {"rev-vdW-DF2": [12.0, 12.4, 12.6], "r²SCAN+rVV10": [11.3, 11.8, 12.1], "optB88-vdW": [11.6, 12.1, 12.3], "range": [0.7, 0.6, 0.5]}, "unbound_at_this_structure_or_too_weakly_bound_for_a_rate_in": ["RPBE"]}, "in_rev-vdW-DF2": {"bonded": "F to 1 Al", "bonds_to_the_slab_Å": {"F5–Al(s)": [2.2]}, "own_bonds_Å": {"C1–H2": 1.09, "C1–H3": 1.1, "C1–H4": 1.1, "C1–F5": 1.44}, "bader_charge_e": -0.11, "bader_charges_e": {"C1": 0.46, "H2": 0.05, "H3": 0.05, "H4": 0.05, "F5": -0.72}, "work_function_eV": {"clean": 3.36, "with_it": 2.72}, "largest_move_of_a_slab_atom_Å": 0.05, "wavenumbers_cm-1": "40 66 73 94 108 176 881 1133 1134 1401 1420 1432 2958 3056 3074", "structure_Å": "C1 0.00 0.00 3.11; H2 -0.33 0.20 4.14; H3 0.98 0.45 2.90; H4 -0.01 -1.07 2.88; F5 -0.96 0.63 2.25; Al(s) -0.88 0.59 0.05"}, "run_times": ["a search for a fragment's poses with the learned potential PET-MAD (89 atoms): 213 s on 16 vCPUs (Intel Xeon).", "relaxations with a learned potential, and not DFT (89 atoms): 16 s on one shared H100.", "rev-vdW-DF2 relaxation of a slab, 6 runs (84 to 89 atoms): 28 to 302 s each on 16 vCPUs (AMD EPYC, Intel Xeon).", "rev-vdW-DF2 single point on a slab, with a search for lower electronic states, 3 runs (84 to 89 atoms): 16 to 225 s each on 16 vCPUs (AMD EPYC).", "r²SCAN+rVV10 single point on a slab, with a search for lower electronic states, 2 runs (84 to 89 atoms): 105 to 128 s each on 16 vCPUs (AMD EPYC).", "optB88-vdW single point on a slab, with a search for lower electronic states, 2 runs (84 to 89 atoms): 30 to 72 s each on 16 vCPUs (AMD EPYC, Intel Xeon).", "RPBE single point on a slab, with a search for lower electronic states, 2 runs (84 to 89 atoms): 25 to 49 s each on 16 vCPUs (AMD EPYC, Intel Xeon).", "rev-vdW-DF2 force constants of an adsorbate by finite differences in the DFT code (89 atoms): 342 s on 16 vCPUs (AMD EPYC)."]}